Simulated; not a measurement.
{"formula": "V2Mn3Ga", "space_group": "Cmmm", "property": "plasma frequency and Fermi velocity", "method": {"name": "r²SCAN", "program": "The DFT code and BoltzTraP2 26.3.1", "known_error": "In our tests on 28 metals, its plasma frequencies missed the measured ones by 13% in the median and were mostly too high, most of all in the magnets Fe and FeSn, at 1.7 and 2.6 times the measured."}, "notes": ["BoltzTraP2 interpolated the bands from 399 irreducible k-points. The sums over the Fermi surface are at 300 K, without spin–orbit coupling. The plasma frequency is Drude's, unscreened. All electrons are taken to have one mean free path λ, which isn't calculated. Correlations that make electrons heavier are left out.", "These are the figures of the magnetic order that is given, and can change much with that order.", "The remaining notes are on the crystal's structure and ground state.", "r²SCAN can give a metal moments that are too large, or that the real one lacks, and can choose the wrong order.", "r²SCAN's large moments on V or Mn made several metals' volumes over 5% too large in our tests."], "values": {"plasma_frequency_eV": 3.81, "rms_fermi_velocity_1e5_m_per_s": 4.36, "resistivity_times_mean_free_path_1e-16_ohm_m2": 16.5, "lowest_plasma_frequency_eV": 3.71, "highest_plasma_frequency_eV": 3.87, "resistivity_times_mean_free_path_along_best_axis_1e-16_ohm_m2": 15.0, "resistivity_times_mean_free_path_along_worst_axis_1e-16_ohm_m2": 18.6, "spin_polarisation_of_current_percent": 85}, "structure": {"cell": {"a": 4.22, "b": 12.662, "c": 3.073}, "sites": [["V", "4i", 0, 0.3371, 0], ["Mn", "2c", 0.5, 0, 0.5], ["Mn", "4j", 0, 0.1691, 0.5], ["Ga", "2a", 0, 0, 0]], "relaxed_in": "r²SCAN", "starting_structure": "a calculated one from the Alexandria database"}, "ground_state": {"method": "r²SCAN", "program": "dft", "energy_above_hull_meV_per_atom": 3, "magnetic_order": "ferrimagnetic"}, "notes_on_the_results": {"notes": ["The plasma frequency is 3.87 eV along c, 3.86 along b and 3.71 along a, with a root mean square of 3.81.", "The resistivity times λ is 15.0 × 10⁻¹⁶ Ω m² along c, 16.3 along b and 18.6 along a, with a harmonic mean of 16.5.", "The mean plasma frequency is 3.66 eV for the majority spin and 1.06 eV for the minority spin, which add in squares. In these sums the two spins have 0.27 and 0.13 states per eV and atom, with root-mean-square velocities of 5.06 and 2.16 × 10⁵ m/s. With one relaxation time, the current's spin polarisation is 85%, in favour of the majority spin."]}, "run_times": {"this_property": ["r²SCAN single point with band energies, 3 runs (6 atoms, 1,080 k-points, spin-polarised): from 12 s (bands at 156 k-points) to 20 s (bands at 399 k-points) on 16 vCPUs (AMD EPYC), summing to 46 s.", "BoltzTraP2, band interpolation and Boltzmann transport, 2 runs (6 atoms, 10 bands): 8 s (156 irreducible k-points) and 8 s (399 irreducible k-points) on 4 vCPUs (AMD EPYC).", "Together these used 13 vCPU-minutes."]}}